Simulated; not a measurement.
{"formula": "Bi4Ti3O12", "space_group": "Pc", "property": "point defect", "of": {"defect": "Bi vacancy", "site": ["Bi", "2a", 0.4459, 0.2464, 0.7437]}, "method": {"name": "r²SCAN supercell at one k-point, searched from several starting structures in PBEsol, corrected for its size, and set against HSE06's band edges", "program": "VASP 6.6.1, with our DFT code for the band edges and the permittivity, and pydefect 0.10.1 for the correction", "known_error": "This sort of defect wasn't checked systematically, but donors' levels deeper than 0.1 eV were 0.4 eV from measured ones on average, and anion vacancies' 0.6 eV; formation energies were 0.5 eV off for Schottky and Frenkel pairs, nearly all in halides, and a like calculation of neutral oxygen vacancies was 0.8 eV off."}, "notes": ["At a charge of −1 or above, the vacancy's holes can bond the anions around it in many ways. So further starting structures brought those anions together, or moved one towards the empty site. The most promising new structures, if any, were also relaxed in r²SCAN, and count where it finds them clearly lower. A still lower one isn't ruled out.", "Only the nearest neighbours are listed, so longer bonds may be left out. In such a compound of Bi and Ti, HSE06's gap may be too wide as well as too narrow, and the levels' depths err with it. The edges' error also passes into the formation energies of charged states, and of those with a shallow or localised carrier.", "The remaining notes are on the crystal's structure and ground state.", "With spin–orbit coupling a gap in r²SCAN is usually too narrow, so it needn't be nearer the real one than the gap without."], "caution": "Some of these results are doubtful; see the notes after them.", "structure": {"cell": {"a": 16.789, "b": 5.41, "c": 5.464, "beta": 99.33}, "sites": [["Bi", "2a", 0, 0.227, 0], ["Bi", "2a", 0.154, 0.2712, 0.5815], ["Bi", "2a", 0.4459, 0.2464, 0.7437], ["Bi", "2a", 0.7114, 0.25, 0.8803], ["Ti", "2a", 0.3225, 0.2508, 0.2317], ["Ti", "2a", 0.5814, 0.2524, 0.3573], ["Ti", "2a", 0.8346, 0.252, 0.49], ["O", "2a", 0.0782, 0.4896, 0.8176], ["O", "2a", 0.0784, 0.01, 0.3177], ["O", "2a", 0.2183, 0.3041, 0.1861], ["O", "2a", 0.3347, 0.0352, 0.5378], ["O", "2a", 0.3584, 0.4838, 1.0006], ["O", "2a", 0.4656, 0.1856, 0.348], ["O", "2a", 0.5661, 0.4633, 0.6677], ["O", "2a", 0.6004, 0.0267, 0.1244], ["O", "2a", 0.6983, 0.3229, 0.4671], ["O", "2a", 0.8001, 0.0282, 0.2177], ["O", "2a", 0.8276, 0.4515, 0.8026], ["O", "2a", 0.9397, 0.191, 0.5527]], "relaxed_in": "r²SCAN", "starting_structure": "a calculated one from the Materials Project"}, "values": {"host_band_gap_eV": 3.83, "stable_charges": null, "transition_levels": [{"charges": "-2/-3", "above_valence_band_eV": null, "below_conduction_band_eV": null}], "formation_energy_with_fermi_level_at_valence_band_top_eV": {"+3": 2.39, "-2": null, "-3": 6.43}, "formation_energy_with_fermi_level_in_mid_gap_eV": 0.68, "growth_for_these_energies": {"favours_the_defect": "most", "chemical_potentials_from_elements_at_0_K_eV": {"Bi": -1.72}, "in_equilibrium_with": ["O₂ gas at 1000 K and 1 bar", "solid Bi₂Ti₄O₁₁ from the Materials Project"]}, "opposite_growth": {"chemical_potentials_from_elements_at_0_K_eV": {"Bi": 0.0}, "in_equilibrium_with": ["elemental Bi"], "adds_to_formation_energy_eV": 1.72}}, "ground_state": {"method": "r²SCAN", "program": "our DFT code", "energy_above_hull_meV_per_atom": 0, "magnetic_order": "none"}, "notes_on_the_results": {"notes": ["Charges from +3 to −3 were calculated, in a supercell of 152 atoms whose images lie 10.9 Å apart. There, at one mean-value k-point, away from Γ, VASP relaxed 57 defect structures with PBEsol, and then, with r²SCAN, the best at each charge that the defect held. A relaxation stops, often at its first step in the second functional, once it is predicted to gain under 4 meV more in the first or 8 meV in the second, and that gain is counted. One that runs out of steps may have up to 50 meV left. The size correction (after Kumagai and Oba) uses a static permittivity of 51 to 102 by axis. Of three sites it is on the one that is lowest at a charge of −3, by 0.28 and 1.19 eV in PBEsol. Its other charges were started only there, and on another site its levels may differ. Of the four sites that Bi has, only three were calculated.", "Aligned by the mean electrostatic potential, HSE06's valence-band top lies 0.55 eV below r²SCAN's, and its conduction-band bottom 0.50 eV above r²SCAN's, whose gap is 2.77 eV with the supercell's settings. These values leave out spin–orbit coupling, which narrows the ground state's gap by 0.13 eV. Unless it is said below, a deep level stays put while those edges move, so its depth changes by that edge's shift.", "The level (−2/−3) isn't settled: at a charge of −2, the search for a trapped hole found only one that has at most a quarter of its orbital on any one atom, and whose depth this method can't give. Such a carrier can still be a small polaron that one atom shares with its neighbours. By r²SCAN or r²SCAN+rVV10, with the self-interaction taken out, most that we examined had over two thirds of their orbital on seven atoms. Whatever that state's energy, the charges −1 and −3 cross 0.49 eV above the valence-band top and 3.34 eV below the conduction-band bottom. It isn't clear whether one of its orbitals shifts with a band edge from r²SCAN to HSE06, which leaves its level (+3/+1) unsettled.", "At a charge of −3, its 6 nearest O (at first 2.26 to 2.54 Å away) move by 0.1 to 0.3 Å outwards. At a charge of +1, its 6 nearest O (at first 2.26 to 2.54 Å away) move by 0.1 to 0.4 Å outwards. At a charge of +3, one O atom nearby moves 2.0 Å, into the empty site, and then has 2 O at 1.47 Å.", "At a charge of −1 it or the atoms near it can rearrange, but the best such structure that was found misses being stable by 0.47 eV where it comes nearest: one O atom nearby moves 1.3 Å, and then has 1 O at 1.47 Å.", "At a charge of +1 the defect can capture an electron from the conduction-band bottom, which frees 2.88 eV. Its luminescence isn't settled, since its level (+1/0) turns on whether one of its orbitals moves with a band edge, which is in doubt, so these numbers are only for information. The atoms then rearrange, by 12.0 amu^½ Å in mass-weighted distance, and give 0.46 eV to phonons, so the emission peaks at 2.43 eV. Of that relaxation, 0.10 eV is the correction for the cell's size, mostly for the ions' polarisation beyond it. The motion and its forces are only those within the cell. An atom moves by 1.5 Å or more, so that distance is too long if a like site lies nearer. By the forces that set off that motion, the phonons' mean energy is 57 meV, and so the Huang–Rhys factor is 8.1. That makes the band 0.38 eV wide at half its height in the cold, and 0.42 eV at 300 K. The two states' parabolas cross 3.2 eV up, which is the classical barrier to capture without light. Any error in HSE06's gap passes into these energies. This capture is at the level (+1/0), 0.95 eV above the valence-band top and 2.88 eV below the conduction-band bottom. That isn't among the levels above, since the state at a charge of 0 misses being stable by 0.22 eV where it comes nearest. In that state, with one unpaired electron and 83% of the atoms' spin on two O, one O atom nearby moves 1.5 Å, and then has 1 O at 1.34 Å.", "These further numbers aren't settled. By r²SCAN's own states, at +3, +2, +1, 0, −1 and −3, (+1/−3) lies 0.72 eV above the valence-band top. At a charge of −2 the search for a trapped hole found one that is bound by 0.36 eV, but only 19% of it lies on its leading atom. The distortion that traps the hole costs 0.72 eV, so that its light would peak at 2.75 eV.", "Whether a charge more positive than −2 is stable isn't known, since that turns on an energy that this method can't give.", "These numbers aren't settled, and are only for information. The charges that came out stable are +3, +1 and −3. With the Fermi level at the valence-band top, the formation energy came out at 4.14 eV at a charge of +2, 3.53 eV at +1, 4.48 eV at 0, 5.45 eV at −1 and 6.34 eV or less at −2. A bound isn't a run's energy, but that of the next charge with a weakly bound carrier added. Counted from the valence-band top, the runs put the level (+3/+1) at 0.57 eV and the level (+1/−3) at 0.72 eV.", "O₂ is taken as no richer than at 1000 K and 1 bar, and all else is at 0 K. With the Fermi level less than 1.69 eV below the conduction-band bottom its energy is below zero, so it would form until it had pushed the Fermi level back.", "The remaining notes are on the crystal's structure and ground state.", "The ground state's band edges weren't searched for again with spin–orbit coupling, so its gap with that may be too wide.", "Without spin–orbit coupling, a wide gap in r²SCAN of an oxide of Bi is typically within about 10% of the measured edge of absorption."]}, "run_times": {"this_property": ["Our DFT code, r²SCAN single point (38 atoms, 24 k-points): 41 s on 4 vCPUs (AMD EPYC).", "Our DFT code, HSE06 single point with band energies (38 atoms, 30 k-points, bands at 4 k-points): 5.2 min on 32 vCPUs (AMD EPYC).", "Our DFT code, r²SCAN single point with band energies (38 atoms, 50 k-points, bands at 4 k-points): 23 s on 16 vCPUs (AMD EPYC).", "Our DFT code, r²SCAN DFPT Γ-point phonons, permittivity and Born charges with their ground state (38 atoms, 40 k-points, further k-points of its own for the field's response): 6.8 min on 16 vCPUs (AMD EPYC).", "Our DFT code, r²SCAN DFPT Γ-point phonons with their ground state (38 atoms, 120 k-points): 25 min on 16 vCPUs (AMD EPYC).", "pydefect, finite-size charge corrections, 70 runs: 2 to 29 s each on 4 vCPUs, summing to 4.6 min.", "Its runs, timed or not, include those on the perfect crystal, and any on an element, but not those behind its hull of competing phases."]}}